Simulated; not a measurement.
{"formula": "V3WIr4", "space_group": "Cmmm", "property": "plasma frequency and Fermi velocity", "method": {"name": "r²SCAN", "program": "The DFT code and BoltzTraP2 26.3.1", "known_error": "In our tests on 28 metals, its plasma frequencies missed the measured ones by 13% in the median and were mostly too high, most of all in the magnets Fe and FeSn, at 1.7 and 2.6 times the measured."}, "notes": ["BoltzTraP2 interpolated the bands from 283 irreducible k-points. The sums over the Fermi surface are at 300 K, without spin–orbit coupling. The plasma frequency is Drude's, unscreened. All electrons are taken to have one mean free path λ, which isn't calculated. Correlations that make electrons heavier are left out.", "These are the figures of the magnetic order that is given, and can change much with that order."], "caution": "The crystal's structure or ground state is in some doubt; see the notes after the results.", "structure": {"cell": {"a": 7.397, "b": 7.781, "c": 3.89}, "sites": [["V", "2a", 0, 0, 0], ["V", "4j", 0, 0.2637, 0.5], ["W", "2b", 0.5, 0, 0], ["Ir", "4e", 0.25, 0.25, 0], ["Ir", "4h", 0.2354, 0, 0.5]], "relaxed_in": "r²SCAN", "starting_structure": "a calculated one, made by putting other elements into a structure from the Materials Project or the Crystallography Open Database and relaxing it with the learned potential PET-OMat"}, "values": {"plasma_frequency_eV": 5.1, "rms_fermi_velocity_1e5_m_per_s": 4.33, "resistivity_times_mean_free_path_1e-16_ohm_m2": 9.03, "lowest_plasma_frequency_eV": 3.99, "highest_plasma_frequency_eV": 5.87, "resistivity_times_mean_free_path_along_best_axis_1e-16_ohm_m2": 6.63, "resistivity_times_mean_free_path_along_worst_axis_1e-16_ohm_m2": 14.6, "spin_polarisation_of_current_percent": 8}, "ground_state": {"method": "r²SCAN", "program": "dft", "energy_above_hull_meV_per_atom": 41, "magnetic_order": "ferromagnetic", "kind_of_order_is_decided_in_this_method": false}, "notes_on_the_results": {"notes": ["The plasma frequency is 5.87 eV along c, 5.25 along b and 3.99 along a, with a root mean square of 5.10.", "The resistivity times λ is 6.63 × 10⁻¹⁶ Ω m² along c, 8.85 along b and 14.6 along a, with a harmonic mean of 9.03.", "The mean plasma frequency is 3.74 eV for the majority spin and 3.47 eV for the minority spin, which add in squares. In these sums the two spins have 0.43 and 0.31 states per eV and atom, with root-mean-square velocities of 4.19 and 4.52 × 10⁵ m/s. With one relaxation time, the current's spin polarisation is 8%, in favour of the majority spin.", "The remaining notes are on the crystal's structure and ground state.", "The magnetic order is undecided, since the lowest states are too close to rank with confidence. DFT often gives a metal weak moments that the real one lacks, so this one's may not be real."]}, "run_times": {"this_property": ["r²SCAN single point with band energies, 3 runs (8 atoms, 1,000 k-points, spin-polarised): from 22 s (bands at 124 k-points) to 34 s (bands at 320 k-points) on 16 vCPUs (AMD EPYC), summing to 82 s.", "BoltzTraP2, band interpolation and Boltzmann transport, 2 runs (8 atoms, 20 bands): 12 s (124 irreducible k-points) and 16 s (283 irreducible k-points) on 4 vCPUs (AMD EPYC).", "Together these used 24 vCPU-minutes."]}}